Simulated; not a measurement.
{"formula": "LaMg2Ni9", "space_group": "R-3m", "property": "electric field gradients and quadrupole couplings", "method": {"name": "r²SCAN", "program": "our DFT code", "known_error": "In our tests on 74 crystals, none a known magnet or with a U, 83 quadrupole couplings lay typically 10% from the measured ones, but small ones can be far off, and in four salts with nearly degenerate d orbitals Fe's Mössbauer splittings were mostly 1.6 to 3 times too large."}, "notes": ["The gradients are for atoms at rest. Vzz is the tensor's principal value of largest size. A coupling is the size of eQVzz/h, for the isotope's tabulated quadrupole moment Q (Stone, IAEA, INDC(NDS)-0833, 2021). A site's number counts its element's sites in the structure's order.", "The gradients are those of the magnetic state, whose order, uneven filling of the orbitals or slight distortion can give a site a gradient or an asymmetry that the structure's symmetry forbids. Where it makes a site's atoms differ, the largest is given. An NQR line leaves out the hyperfine field of that order, which would split it."], "caution": "Some of these results are doubtful; see the notes after them.", "structure": {"cell": {"a": 4.866, "c": 23.522}, "sites": [["La", "3a", 0, 0, 0], ["Mg", "6c", 0, 0, 0.1451], ["Ni", "3b", 0, 0, 0.5], ["Ni", "6c", 0, 0, 0.3337], ["Ni", "18h", 0.1652, 0.8348, 0.248]], "relaxed_in": "r²SCAN", "starting_structure": "a measured one from the Crystallography Open Database"}, "values": {"sites": {"La": {"Vzz_1e21_V_per_m2": 1.62, "asymmetry": 0.0, "Vzz_axis": "along c", "isotope": "139La", "quadrupole_coupling_size_MHz": 8.09, "highest_NQR_line_MHz": 1.73}, "Mg": {"Vzz_1e21_V_per_m2": 0.07, "asymmetry": 0.0, "isotope": "25Mg", "quadrupole_coupling_size_MHz": 0.327, "highest_NQR_line_MHz": 0.098}, "Ni1": {"Vzz_1e21_V_per_m2": null}, "Ni2": {"Vzz_1e21_V_per_m2": -2.1, "asymmetry": 0.0, "isotope": "61Ni", "quadrupole_coupling_size_MHz": 8.23, "highest_NQR_line_MHz": 4.12}, "Ni3": {"Vzz_1e21_V_per_m2": -1.72, "asymmetry": 0.43, "isotope": "61Ni", "quadrupole_coupling_size_MHz": 6.75, "highest_NQR_line_MHz": 3.48}}}, "ground_state": {"method": "r²SCAN", "program": "our DFT code", "energy_above_hull_meV_per_atom": 8, "magnetic_order": "ferromagnetic"}, "notes_on_the_results": {"notes": ["In 10²¹ V/m², Vzz comes out as +0.21 (asymmetry 0.00) at Ni1. That isn't given as a value, since it changes much with the k-points.", "The gradient at Ni2 and Ni3 is less sure than the known error says. In our repeats of gradients over 0.3 × 10²¹ V/m² that passed our other checks, our DFT code's and VASP's sizes differed by over a quarter at 17 of 48 sites of Ni and 12 of 44 of Ir, against 4% of all others.", "At Mg, Ni2 and Ni3, a coarser mesh of k-points may change the gradient by up to a quarter, or by 0.04 × 10²¹ V/m² where it is small.", "The remaining notes are on the crystal's structure and ground state.", "DFT often gives a metal weak moments that the real one lacks, so this one's may not be real."]}, "run_times": {"this_property": ["Our DFT code, r²SCAN single point with electric field gradients, 2 runs (12 atoms, spin-polarised): 28 s (500 k-points) and 50 s (1,323 k-points) on 16 vCPUs (AMD EPYC)."]}}